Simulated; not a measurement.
{"formula": "RhPS", "space_group": "P2_13", "property": "second-order optical susceptibility", "method": {"name": "r²SCAN perturbation theory to third order, for the electrons at low frequency with the ions held", "program": "The DFT code, with our own scripts for the figures over directions", "known_error": "In our tests on 17 crystals with gaps over 1.5 eV in r²SCAN, a main entry was typically 15% from the one measured with infrared light and at worst 3 times it, in NaNO₂, and small entries were far rougher."}, "notes": ["The response has local fields but no excitons, and keeps r²SCAN's own gap, which is about 1.9 eV on its k-mesh, though a mesh can miss the band edges.", "d is half of χ⁽²⁾, in Voigt's notation with x, y and z along a, b and c. Symmetry, and Kleinman's at low frequency, gives the entries that aren't listed, and all change sign in the inverted crystal.", "A powder's d is Kurtz and Perry's root mean square over orientations, which ignores phase matching. The largest d is a size, without its sign.", "A direction in square brackets is a lattice vector's.", "The remaining notes are on the crystal's structure and ground state.", "The gap in r²SCAN is typically 20 to 30% too narrow, by our tests."], "values": {"powder_d_pm_per_V": 3.91, "largest_d_with_pump_and_harmonic_polarised_alike_pm_per_V": 5.35, "light_polarised_for_that_d": "along [111]", "d_pm_per_V": {"d14": -4.63}, "refractive_index": 3.955, "miller_ratio_pm_per_V": 0.001}, "structure": {"cell": {"a": 5.664}, "sites": [["Rh", "4a", 0.0065, 0.0065, 0.0065], ["P", "4a", 0.6097, 0.6097, 0.6097], ["S", "4a", 0.39, 0.39, 0.39]], "relaxed_in": "r²SCAN", "starting_structure": "a calculated one from the Materials Project"}, "ground_state": {"method": "r²SCAN", "program": "dft", "energy_above_hull_meV_per_atom": 17, "magnetic_order": "none"}, "notes_on_the_results": {"notes": ["Miller's ratio is the powder's d over the cube of the mean linear susceptibility. The run bounds its own numerical error at 0.01 pm/V in an entry of d.", "The remaining notes are on the crystal's structure and ground state.", "The crystal lies 17 meV per atom above another structure of this formula, one from Alexandria in space group Pca2_1."]}, "run_times": {"this_property": ["r²SCAN DFPT Raman tensors and χ⁽²⁾ with their ground state (12 atoms, 4×4×4 k-mesh, further k-points of its own for the field's response): 88 s on 16 vCPUs (AMD EPYC)."]}}